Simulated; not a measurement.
{"formula": "Cr3B7O13I", "space_group": "F-43c", "property": "lattice thermal conductivity", "of": {"temperature_K": 600}, "method": {"name": "the phonons' Boltzmann equation with three-phonon, four-phonon and isotope scattering but none by spins, and wave-like tunnelling between branches, on forces from r²SCAN+U", "program": "The DFT code, phono3py 4.13 and FourPhonon 1.3, with our own scripts for the force constants", "known_error": "In our test of r²SCAN near 300 K on 7 crystals with such strongly damped phonons, it was typically a factor of 1.4 from the measured value, and mostly too low. None of those was a metal or a magnet, or held hydrogen."}, "notes": ["The conductivity is a mean over directions, for the perfect lattice as it is at 0 K, whether or not that survives to this temperature.", "The force constants were fitted to the forces in 30 randomly displaced supercells, with Born charges found by perturbation theory with PBEsol+U, on the crystal as relaxed in that, with a U of 2.8 eV on Cr.", "The strongest bonds set the cubic forces' share, which says little of a loosely held atom.", "The carriers' medians are weighted by the heat that each mode carries, and that of the free path needn't be the product of the other two. These medians follow whichever modes still carry the heat, so more scattering can raise them.", "Branches are counted from the lowest at each wavevector.", "The phonons' mesh has 125 wavevectors, and a listed mode's share of the heat is that of all its equivalent wavevectors together. The modes nearest Γ also stand for the longer waves that the mesh misses, so their shares, and those of the lowest frequencies, depend on the mesh.", "Tunnelling between branches is in the conductivity, and is left out of the shares of the heat and of the medians.", "The heat capacity and the diffusivity too are the vibrations' alone.", "Wavevectors q are in the reciprocal axes of the conventional cell.", "The values leave out spin–orbit coupling.", "The remaining notes are on the crystal's structure and ground state.", "In our tests on oxides, the gap in r²SCAN with a U missed measured ones by 0.5 eV on average, and was about as often too wide as too narrow.", "r²SCAN+U can choose the wrong magnetic order, or give one to a crystal that really has none."], "caution": "Some of these results are doubtful; see the notes after them.", "structure": {"cell": {"a": 12.191}, "sites": [["Cr", "24c", 0, 0.25, 0.25], ["B", "24d", 0.25, 0, 0], ["B", "32e", 0.0798, 0.0798, 0.0798], ["O", "8a", 0, 0, 0], ["O", "96h", 0.0193, 0.0958, 0.6795], ["I", "8b", 0.25, 0.25, 0.25]], "relaxed_in": "r²SCAN+U (U = 1 eV on Cr)", "starting_structure": "a measured one from the Crystallography Open Database"}, "values": {"conductivity_W_per_m_K": 3.2, "isotopically_pure_conductivity_W_per_m_K": 3.3, "conductivity_in_100_nm_grains_W_per_m_K": 2.9, "frequency_below_which_heat_is_carried_in_100_nm_grains_cm-1": {"50%": 79, "90%": 722}, "percent_of_heat_by_the_lowest_three_branches_in_100_nm_grains": 60, "lattice_thermal_diffusivity_mm2_per_s": 0.9, "isochoric_heat_capacity_MJ_per_m3_K": 3.58, "heat_carriers": {"median_free_path_nm": 17, "median_speed_km_per_s": 3.1, "median_lifetime_ps": 5.7, "percent_of_heat_capacity_that_carries_half_the_heat": 0.53}, "frequency_below_which_heat_is_carried_cm-1": {"50%": 75, "90%": 652}, "percent_of_heat_by_frequency_cm-1": {"0 to 100": 69, "100 to 200": 9, "200 to 300": 5, "300 to 400": 2, "400 to 500": 1, "500 to 600": 3, "600 to 700": 2, "700 to 800": 3, "800 to 900": 2, "over 900": 4}, "percent_of_heat_by_branch": {"1": 25, "2": 25, "3": 17, "4": 1, "5": 1, "6": 0, "7 to 144": 30}, "modes_that_carry_the_most_heat": [{"branch": 1, "at": "q = (1/5, 1/5, 1/5)", "equivalent_wavevectors": 8, "frequency_cm-1": 48, "speed_km_per_s": 4.5, "lifetime_ps": 10, "percent_of_heat": 11.2}, {"branch": 2, "at": "q = (1/5, 1/5, 1/5)", "equivalent_wavevectors": 8, "frequency_cm-1": 48, "speed_km_per_s": 4.5, "lifetime_ps": 10, "percent_of_heat": 11.2}, {"branch": 3, "at": "q = (1/5, 1/5, 1/5)", "equivalent_wavevectors": 8, "frequency_cm-1": 71, "speed_km_per_s": 5.1, "lifetime_ps": 5.7, "percent_of_heat": 8.1}, {"branch": 3, "at": "q = (2/5, 0, 0)", "equivalent_wavevectors": 6, "frequency_cm-1": 80, "speed_km_per_s": 3.8, "lifetime_ps": 10, "percent_of_heat": 5.6}, {"branch": 1, "at": "q = (3/5, 1/5, 1/5)", "equivalent_wavevectors": 24, "frequency_cm-1": 75, "speed_km_per_s": 2.3, "lifetime_ps": 8.1, "percent_of_heat": 4.9}, {"branch": 2, "at": "q = (2/5, 2/5, 0)", "equivalent_wavevectors": 12, "frequency_cm-1": 73, "speed_km_per_s": 2.8, "lifetime_ps": 8.5, "percent_of_heat": 4.2}, {"branch": 2, "at": "q = (3/5, 1/5, 1/5)", "equivalent_wavevectors": 24, "frequency_cm-1": 77, "speed_km_per_s": 2.2, "lifetime_ps": 7.0, "percent_of_heat": 3.9}, {"branch": 2, "at": "q = (2/5, 0, 0)", "equivalent_wavevectors": 6, "frequency_cm-1": 50, "speed_km_per_s": 4.1, "lifetime_ps": 5.3, "percent_of_heat": 3.5}], "heat_capacity_weighted_anharmonic_linewidth_percent_of_frequency": 6.9, "cubic_forces_at_classical_thermal_displacements_percent_of_harmonic": 14, "four_phonon_percent_of_heat_carrying_phonons_scattering": 11, "tunnelling_percent_of_conductivity": 40}, "ground_state": {"method": "r²SCAN+U", "program": "dft", "energy_above_hull_meV_per_atom": 0, "magnetic_order": "antiferromagnetic"}, "notes_on_the_results": {"notes": ["The forces are those of the antiferromagnetic state that was calculated, at 0 K. Its spins or orbitals then have less symmetry than the crystal, so the fit averages the force constants over their domains, and misses the harmonic forces by 0.7%. Heat that the spins carry is left out, and so is their scattering of phonons. That scattering would lower the lattice's part, above all where the spins are disordered. In our test at 300 K, MnF₂, MnO and MnTe, and NiO and Fe₂O₃ with a U, came out at 0.7 to 1.4 times their measured conductivities, but Cr₂O₃ at 3.4 times.", "The conductivity would be 9% higher without four-phonon scattering, and unchanged in the relaxation-time approximation.", "Our own correction for the longest sound waves, which phono3py's mesh samples poorly, gives 12% of the conductivity.", "The grains' walls are taken to scatter every phonon. The conductivity in grains includes 1.3 W/(m K) of tunnelling, which was calculated again with the walls' scattering added to the modes' widths.", "Tunnelling isn't calculated again for the mean values without four-phonon scattering and with one isotope of each element, but is held at 1.3 W/(m K).", "By the fitted force constants, the lowest optical mode at Γ is 98 cm⁻¹, with 98% of its kinetic energy on I; and the lowest mode of the waves that double the cell, at X, is 84 cm⁻¹, moving the atoms mostly across the wavevector, with 78% of its kinetic energy on I and 21% on Cr. A mode can be low because its atoms are heavy, so these shares needn't show which atom is held most loosely.", "At 600 K its phonons are strongly damped. Heat then also shifts their frequencies, which is left out, and can change the value by a third or more.", "A separate calculation of its harmonic spectrum, by frozen waves, found no imaginary mode at its own wavevectors.", "The remaining notes are on the crystal's structure and ground state.", "The lowest calculated mixture of competing phases rests on the fitted energy of Cr, with which that metal's compounds are usually off by 0.1 eV for each of its atoms, and seldom by over 0.3. Alloys and other metal-rich compounds of Cr are left out in r²SCAN+U, and one of them might lower the mixture."]}, "run_times": {"this_property": ["Drawing of randomly displaced supercells: 4 s on 4 vCPUs (AMD EPYC).", "r²SCAN+U single point, 34 runs (spin-polarised): from 27 s (144 atoms, 4 k-points) to 2.5 min (240 atoms, 4 k-points) on 16 vCPUs (AMD EPYC), summing to 37 min.", "PBEsol+U single point, 3 runs (48 atoms, spin-polarised): from 12 s (3×3×3 k-mesh) to 39 s (108 k-points) on 16 vCPUs (AMD EPYC), summing to 64 s.", "PBEsol+U search for the lowest filling of the orbitals (48 atoms, 2×2×2 k-mesh, spin-polarised, light settings): 22 s on 4 vCPUs (AMD EPYC).", "PBEsol+U relaxation (48 atoms, 3×3×3 k-mesh, spin-polarised, 6 steps): 27 s on 16 vCPUs (AMD EPYC).", "PBEsol+U single point with band energies, 3 runs (48 atoms, 108 k-points, spin-polarised): from 52 s (bands at 15 k-points) to 60 s (bands at 44 k-points) on 16 vCPUs (AMD EPYC), summing to 2.9 min.", "PBEsol+U DFPT permittivity and Born charges with their ground state (48 atoms, 50 k-points, further k-points of its own for the field's response, spin-polarised): 4.2 min on 16 vCPUs (AMD EPYC).", "phono3py and FourPhonon, phonon Boltzmann transport with three-phonon scattering and randomly sampled four-phonon processes, after a fit of force constants to given forces (48 atoms, 125 three-phonon q-points): 2.7 min on 16 vCPUs (AMD EPYC).", "Together these used 13 vCPU-hours."]}}